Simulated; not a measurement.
{"formula": "PtPb", "space_group": "P6_3/mmc", "property": "relaxed structure and ground state", "method": {"name": "PBE", "program": "dft", "in_general": "The crystal is relaxed with density functional theory in a plane-wave PAW code, using PBE, a GGA functional, with spin. DFT starts from a learned potential's guess (PET-MAD or PET-OMat) where that lies near the starting structure, and from the starting structure too where the guess goes far. A few collinear magnetic orders are tried wherever a moment survives, and the relaxation keeps the starting symmetry unless such an order lowers it. All this is at 0 K, for perfectly ordered crystals, without zero-point energy, spin–orbit coupling, a Hubbard U or long-range dispersion forces."}, "values": {"volume_Å3_per_atom": 23.12, "density_g_per_cm3": 14.45, "formation_energy_eV_per_atom": -0.221, "band_gap_eV": 0.0, "magnetic_order": "none"}, "structure": {"cell": {"a": 4.383, "c": 5.557}, "sites": [["Pt", "2a", 0, 0, 0], ["Pb", "2c", "1/3", "2/3", 0.25]], "relaxed_in": "PBE", "starting_structure": "a calculated one from the Materials Project", "before_relaxation": {"space_group": "P6_3/mmc", "cell": {"a": 4.327, "c": 5.525}, "sites": [["Pt", "2a", 0, 0, 0], ["Pb", "2c", "1/3", "2/3", 0.25]]}}, "notes_on_the_results": {"notes": ["Relaxed PtPb: space group P6_3/mmc, 4 atoms in the primitive cell, 23.12 Å³ per atom, 14.45 g/cm³", "Neighbours: Pt has 2 Pt at 2.78 Å and 6 Pb at 2.89 Å. Pb has 6 Pt at 2.89 Å. The shortest Pb–Pb distance is 3.76 Å.", "Formation energy: −0.221 eV per atom, from fcc Pt (space group Fm-3m) and fcc Pb (space group Fm-3m).", "Magnetism: no moments. No lower state came from starting with parallel spins.", "Band gap (PBE): none, so it is a metal. The density of states at the Fermi level, averaged over about 0.1 eV, is 0.54 per eV per atom."]}, "run_times": {"this_calculation": ["PBE single point, 4 runs (4 atoms): from 3 s (448 k-points, light settings) to 4 s (448 k-points, spin-polarised, light settings) on 4 vCPUs (AMD EPYC), summing to 15 s.", "PBE relaxation, 2 runs (4 atoms): 9 s (567 k-points, 5 steps) and 11 s (2,700 k-points, 4 steps) on 4 vCPUs (AMD EPYC).", "PBE single point with band energies (4 atoms, 567 k-points, bands at 201 k-points): 6 s on 4 vCPUs (AMD EPYC).", "Together these used 2.7 vCPU-minutes."]}}